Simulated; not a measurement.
{"formula": "CaYPuO6", "space_group": "P-31c", "property": "refractive index and optical absorption", "method": {"name": "r²SCAN by independent particles, moved to HSE06's gap, without excitons, local fields, phonons or spin–orbit coupling", "program": "dft", "known_error": "We have no test on magnets, and in our tests on 54 other crystals with direct gaps over 1.2 eV, it missed the refractive index measured below the gap by 3% on average."}, "notes": ["In a magnet one shift for all transitions is crude, and those within an ion's own shell, which colour many such crystals, are missing. With Pu, spin–orbit coupling could lower the edge by anything from almost nothing to about 1.2 eV, and no value from this spectrum is corrected for that. If p, d or f levels of Pu form a band edge, spin–orbit coupling mixes them, which can brighten a weak or forbidden transition, though not one that parity forbids, and can shrink the spread between polarisations. r²SCAN misplaces the f levels of Pu, so the transitions from or to them are unreliable.", "Spin–orbit coupling, which is left out, splits a partly filled f shell, and may change the gap and this spectrum markedly.", "The onsets share the error of HSE06's gap. We have no test on such magnets, and in our tests on four magnetic dioxides of actinides HSE06 missed the measured gap by 0.3 eV on average.", "The remaining notes are on the crystal's structure and ground state.", "A partly filled 5f shell has several states in r²SCAN, and a calculation can end in one that is up to 0.1 eV per atom above the lowest, with another gap and another ranking of the magnetic orders.", "r²SCAN puts the filled 5f levels of plutonium too high and the empty ones too low, so the real gap may be much wider than r²SCAN's, as it was by 1.5 to 2 eV in our tests of three dioxides.", "With spin–orbit coupling a gap in r²SCAN is usually too narrow, so it needn't be nearer the real one than the gap without.", "r²SCAN can choose the wrong magnetic order, or give one to a crystal that really has none."], "caution": "The crystal's structure or ground state is in some doubt; see the notes after the results.", "values": {"refractive_index_at_long_wavelengths": 2.12, "electronic_permittivity": 4.49, "refractive_index_at_589_nm": 2.22, "refractive_index_at_589_nm_by_polarisation": {"across c": 2.29, "along c": 2.09}, "birefringence_at_long_wavelengths": 0.177, "birefringence_at_589_nm": 0.199, "abbe_number": 13, "onset_of_direct_absorption_at_1_per_μm_eV": 3.27, "onset_above_band_gap_eV": 0.09, "onset_of_direct_absorption_at_10_per_μm_eV": 3.57, "direct_absorption_at_589_nm_per_μm": 0, "efficiency_of_an_ideal_solar_cell_0.5_μm_thick_by_direct_absorption_percent": 2.3}, "structure": {"cell": {"a": 5.723, "c": 9.381}, "sites": [["Ca", "2b", 0, 0, 0], ["Y", "2c", "1/3", "2/3", 0.25], ["Pu", "2d", "2/3", "1/3", 0.25], ["O", "12i", 0.0341, 0.3749, 0.6363]], "relaxed_in": "r²SCAN", "starting_structure": "a calculated one from the Alexandria database"}, "ground_state": {"method": "r²SCAN", "program": "dft", "energy_above_hull_meV_per_atom": 83, "magnetic_order": "ferromagnetic", "kind_of_order_is_decided_in_this_method": false}, "notes_on_the_results": {"notes": ["Every transition is moved up by 1.15 eV, which makes the least direct gap 3.21 eV, as in HSE06. The band gap in HSE06 is 3.18 eV, and without phonons nothing is absorbed between the two.", "The transition across r²SCAN's least direct gap, at Γ, is weak: its Kane energy 2|p|²/m is 0.08 eV, as a mean over polarisations (0.00 across c and 0.25 along c). The first transition at that point whose mean Kane energy is 1 eV or more lies 3.00 eV higher.", "Some polarisation reaches 1 per μm at 3.22 eV, and at 3.39 eV all of them do, a spread of 0.17 eV. By axis, it is first reached at 3.39 eV across c and 3.22 eV along c.", "Up to 10 eV, the mean ε₂, smoothed by 0.1 eV, has peaks of 4.3 at 4.0 eV, 5.4 at 6.3 eV and 6.1 at 7.0 eV.", "Sunlight (AM1.5G) offers 1.1 mA/cm² above the band gap of 3.18 eV, of which a film 500 nm thick on a mirror, with no reflection at its front, absorbs 0.9. With only the radiative loss of a perfect absorber with that gap, a film's efficiency would be 2.3%.", "The remaining notes are on the crystal's structure and ground state.", "The ground state's moments on plutonium are the spins alone, without the orbital moments that spin–orbit coupling brings. The real moments on plutonium, and their order, may be quite different, or they may vanish.", "The magnetic order is undecided, since the lowest states are too close to rank with confidence.", "The gap depends on the order: in r²SCAN and on the same k-points, another state, with opposed spins and no net moment, has a gap that is 0.09 eV wider."]}, "run_times": {"this_property": ["HSE06 single point with band energies, 2 runs (18 atoms, 48 k-points, bands at 2 k-points, spin-polarised): 2.8 to 4.3 min each on 16 vCPUs (Intel Xeon).", "PBEsol+U single point, 2 runs (18 atoms, 12 k-points, spin-polarised): 9 to 18 s each on 4 vCPUs (Intel Xeon).", "PBEsol+U search for the lowest filling of the orbitals (18 atoms, 12 k-points, spin-polarised, light settings): 2.0 min on 4 vCPUs (Intel Xeon).", "r²SCAN single point with independent-particle optics, 2 runs (18 atoms, 196 k-points, spin-polarised): 41 s (1 k-point for the optics, 71 empty bands) and 11 min (101 empty bands, k·p interpolation between the k-points) on 16 vCPUs (Intel Xeon).", "Together these used 5.2 vCPU-hours."]}}